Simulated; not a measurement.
{"formula": "Pd2IrS2", "space_group": "Ibam", "property": "electric field gradients and quadrupole couplings", "method": {"name": "r²SCAN", "program": "dft", "known_error": "These runs use's own PAW data, which differ from the ground state's."}, "notes": ["The gradients are for atoms at rest. Vzz is the tensor's principal value of largest size. A coupling is the size of eQVzz/h, for the isotope's tabulated quadrupole moment Q (Stone, IAEA, INDC(NDS)-0833, 2021).", "Spin–orbit coupling is left out, which can move the gradients at and beside Ir. In our tests it moved some heavy elements' by next to nothing, and Bi's in Bi₂Se₃ by over half."], "caution": "Some of these results are doubtful; see the notes after them.", "values": {"sites": {"Ir": {"Vzz_1e21_V_per_m2": 9.02, "asymmetry": 0.15, "Vzz_axis": "along b", "isotope": "191Ir", "quadrupole_coupling_size_MHz": 178, "highest_NQR_line_MHz": 89.3}, "Pd": {"Vzz_1e21_V_per_m2": null}, "S": {"Vzz_1e21_V_per_m2": -6.68, "asymmetry": 0.24, "isotope": "33S", "quadrupole_coupling_size_MHz": 11.2, "highest_NQR_line_MHz": 5.66}}}, "structure": {"cell": {"a": 5.858, "b": 10.057, "c": 5.328}, "sites": [["Ir", "4a", 0, 0, 0.25], ["Pd", "8j", 0.1073, 0.3798, 0], ["S", "8j", 0.2145, 0.1451, 0]], "relaxed_in": "r²SCAN", "starting_structure": "a guess, made by putting other elements into a known structure and scaling its cell"}, "ground_state": {"method": "r²SCAN", "program": "dft", "energy_above_hull_meV_per_atom": 173, "magnetic_order": "none"}, "notes_on_the_results": {"notes": ["In 10²¹ V/m², Vzz comes out as −4.42 (asymmetry 0.77) at Pd. That isn't given as a value, since it's what is left of large parts that cancel, on which our codes have disagreed.", "By Löwdin's projections in the DFT code, Ir's d orbitals hold 7.95 electrons, and dxy + dx²−y² − (dxz + dyz)/2 − dz² is +0.10, with z along the axis of Vzz. These counts move charge from anions to cations, so they compare only between sites with like neighbours, and to about 0.03 electron. A positive imbalance makes Vzz more positive, but uneven p orbitals, which aren't counted, often outweigh it.", "The gradient at Ir is less sure than the known error says.", "At S, a coarser mesh of k-points may change the gradient by up to a quarter, or by 0.04 × 10²¹ V/m² where it is small."]}, "run_times": {"this_property": ["r²SCAN single point with electric field gradients (10 atoms, 2,560 k-points): 2.1 min on 4 vCPUs (Intel Xeon).", "r²SCAN single point with electric field gradients on a coarser k-mesh as a check (10 atoms, 1,152 k-points): 84 s on 4 vCPUs (Intel Xeon).", "r²SCAN single point (10 atoms, 600 k-points): 28 s on 4 vCPUs (AMD EPYC).", "Together these used 16 vCPU-minutes."]}}